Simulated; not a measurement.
{"material": "amorphous Fe₆₆Co₂₂B₁₂", "nominal_atomic_percent": {"B": 12.0, "Co": 22.0, "Fe": 66.0}, "how_its_cells_were_made": "The learned potential PET-OMat-S 1.0 cooled 4 melts of about 100 atoms (starting temperature 2700 to 2900 K) at 74 to 80 K/ps, with its pressure corrected to DFT's, to 45% of their starting temperature, and then to 300 K in a few ps. VASP, in r²SCAN at one k-point, with collinear spin from a ferromagnetic start, then relaxed each glass's atoms and volume at 0 K. So fast a quench leaves more disorder than a real glass has, and the composition may really crystallise or unmix.", "cell": "Number 2 of 4. One cell's values scatter about the glass's.", "atoms_in_the_cell": {"B": 12, "Co": 22, "Fe": 66}, "structure": {"method": "A learned potential's quench, relaxed in r²SCAN by VASP.", "cubic_cell_side_angstrom": 10.326, "positions_angstrom": {"B": [[2.74, 2.59, 7.48], [5.6, 8.84, 2.71], [8.25, 3.56, 2.34], [10.13, 8.5, 3.99], [0.05, 10.0, 8.57], [4.86, 9.45, 4.35], [9.84, 9.27, 7.02], [1.98, 7.64, 9.23], [9.01, 6.39, 7.37], [5.98, 1.85, 1.07], [4.44, 4.59, 2.36], [7.2, 1.23, 5.18]], "Co": [[2.62, 5.73, 9.59], [4.89, 7.21, 9.51], [10.13, 1.37, 9.67], [8.7, 2.35, 6.3], [9.1, 4.62, 8.33], [8.79, 4.1, 4.18], [9.57, 8.05, 8.62], [6.62, 5.8, 0.15], [0.35, 2.64, 5.06], [4.87, 5.17, 8.31], [2.45, 3.78, 5.48], [8.4, 2.51, 8.74], [0.27, 0.74, 1.63], [5.65, 9.48, 8.34], [4.3, 1.18, 7.87], [9.81, 6.24, 4.16], [1.14, 9.29, 10.14], [7.2, 8.47, 9.66], [2.78, 0.01, 1.22], [2.97, 10.29, 4.1], [5.01, 1.2, 5.12], [10.01, 7.53, 6.05]], "Fe": [[3.69, 9.66, 6.56], [10.32, 2.94, 2.11], [2.29, 4.67, 1.61], [1.83, 2.14, 0.48], [0.7, 6.24, 8.14], [1.2, 9.11, 2.46], [1.11, 4.51, 3.8], [3.36, 3.23, 9.32], [5.94, 3.08, 9.52], [2.03, 0.9, 8.63], [2.19, 2.02, 3.09], [3.63, 8.4, 2.91], [0.51, 0.58, 4.11], [0.8, 6.9, 0.47], [8.45, 4.11, 0.3], [7.62, 5.87, 5.7], [5.47, 7.49, 6.99], [8.21, 1.85, 1.06], [9.58, 7.62, 2.14], [6.82, 10.31, 1.49], [6.78, 0.75, 9.61], [7.28, 7.98, 1.71], [8.3, 0.01, 7.97], [3.03, 7.46, 0.89], [4.4, 0.97, 10.2], [6.31, 3.93, 1.59], [7.8, 5.78, 2.55], [1.47, 6.88, 3.1], [4.22, 3.23, 4.04], [8.69, 1.77, 3.72], [5.97, 5.01, 3.84], [9.04, 9.56, 0.26], [3.56, 7.74, 5.21], [6.46, 2.17, 3.16], [4.09, 2.73, 1.48], [3.49, 5.81, 3.7], [3.22, 7.06, 7.61], [6.55, 1.61, 7.24], [1.78, 6.24, 5.69], [6.66, 3.3, 5.3], [8.98, 9.84, 2.74], [7.85, 8.17, 6.86], [5.02, 8.98, 0.7], [0.7, 3.01, 7.83], [5.81, 7.48, 4.42], [2.48, 1.39, 5.86], [4.45, 4.98, 0.35], [1.51, 8.77, 7.56], [4.61, 3.19, 6.77], [3.42, 9.24, 9.16], [7.18, 6.46, 8.37], [8.12, 7.91, 4.22], [0.23, 0.86, 6.8], [4.6, 5.43, 5.89], [10.15, 4.78, 6.16], [1.42, 8.94, 5.17], [0.6, 4.33, 10.02], [10.05, 5.24, 1.92], [6.28, 9.75, 6.08], [8.86, 10.02, 5.35], [8.86, 6.5, 10.29], [5.25, 6.62, 2.01], [2.51, 4.7, 7.53], [4.67, 0.57, 2.55], [6.89, 4.19, 7.51], [6.82, 10.02, 3.82]]}}, "density": {"method": "The volume that VASP's r²SCAN gave after the learned potential's quench.", "known_error": "Against 31 measured amorphous metals it was 3% high on average, and its root-mean-square error in a change was 9%.", "g_per_cm3": 7.71}}